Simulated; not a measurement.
{"formula": "Pt15Zn4Sb", "space_group": "P4/mmm", "property": "Bader charges", "method": {"name": "r²SCAN, with Bader's analysis of the density", "program": "our DFT code", "known_error": "In our tests on over 100 crystals, our DFT code's and VASP's mean charges of an element differed by 0.01 e in the median, and by about 0.3 e at most, in perchlorates, where our DFT code's match a calculation with all the electrons."}, "notes": ["Sites are numbered by element in the order of the structure's list, and are given only where an element's atoms differ by 0.05 e or more.", "A Bader charge is not an oxidation state: in a salt it's usually smaller, and in an alloy it also counts how the atoms share the space.", "Our own script averages the atoms' charges, and gives any maximum of the density on a bond between two like atoms of a non-metal or metalloid to those atoms.", "Electrons between the atoms, as in an electride, count as an atom's unless the density has a maximum there.", "The values leave out spin–orbit coupling."], "values": {"mean_charges_e": {"Pt": -0.29, "Zn": 0.81, "Sb": 1.08}, "charges_of_unlike_sites_e": {"Pt1": -0.44, "Pt2": -0.28, "Pt3": -0.24, "Pt4": -0.26, "Pt5": -0.3, "Pt6": -0.27}, "mean_basin_volumes_Å3": {"Pt": 16.6, "Zn": 9.7, "Sb": 14.7}}, "structure": {"cell": {"a": 3.921, "c": 19.678}, "sites": [["Pt", "1a", 0, 0, 0], ["Pt", "2e", 0, 0.5, 0.5], ["Pt", "2g", 0, 0, 0.2052], ["Pt", "2g", 0, 0, 0.4017], ["Pt", "4i", 0, 0.5, 0.1074], ["Pt", "4i", 0, 0.5, 0.3037], ["Zn", "2h", 0.5, 0.5, 0.2071], ["Zn", "2h", 0.5, 0.5, 0.4017], ["Sb", "1c", 0.5, 0.5, 0]], "relaxed_in": "r²SCAN", "starting_structure": "a calculated one from the Alexandria database"}, "ground_state": {"method": "r²SCAN", "program": "our DFT code", "energy_above_hull_meV_per_atom": 13, "magnetic_order": "none"}, "run_times": {"this_property": ["Our DFT code, r²SCAN single point with Bader charges (20 atoms, 864 k-points): 36 s on 16 vCPUs (AMD EPYC)."]}}